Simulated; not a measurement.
{"formula": "Ta2Cr4Ge3C3", "space_group": "C2/c", "property": "plasma frequency and Fermi velocity", "method": {"name": "r²SCAN", "program": "The DFT code and BoltzTraP2 26.3.1", "known_error": "In our tests on 28 metals, its plasma frequencies missed the measured ones by 13% in the median and were mostly too high, most of all in the magnets Fe and FeSn, at 1.7 and 2.6 times the measured."}, "notes": ["BoltzTraP2 interpolated the bands from 1357 irreducible k-points. The sums over the Fermi surface are at 300 K, without spin–orbit coupling. The plasma frequency is Drude's, unscreened. All electrons are taken to have one mean free path λ, which isn't calculated. Correlations that make electrons heavier are left out.", "These are the figures of the magnetic order that is given, and can change much with that order.", "The remaining notes are on the crystal's structure and ground state.", "r²SCAN puts the magnetic metals Cr, Fe and Co too low in energy beside many of their compounds, so one that has been made can seem unstable, most of all where that element is among its competing phases.", "A non-collinear magnetic order, of which none was calculated, may be lower.", "r²SCAN can give a metal moments that are too large, or that the real one lacks, and can choose the wrong order."], "caution": "The crystal's structure or ground state is in some doubt; see the notes after the results.", "structure": {"cell": {"a": 9.245, "b": 5.336, "c": 12.41, "beta": 104.38}, "sites": [["Ta", "8f", 0.0507, 0.084, 0.8993], ["Cr", "8f", 0.1117, 0.4178, 0.0863], ["Cr", "8f", 0.2207, 0.4155, 0.4139], ["Ge", "4e", 0, 0.5428, 0.25], ["Ge", "8f", 0.1867, 0.1039, 0.2496], ["C", "4c", 0.25, 0.25, 0], ["C", "8f", 0.084, 0.2518, 0.5002]], "relaxed_in": "r²SCAN", "starting_structure": "a calculated one from the Open Quantum Materials Database"}, "values": {"plasma_frequency_eV": 1.71, "rms_fermi_velocity_1e5_m_per_s": 1.58, "resistivity_times_mean_free_path_1e-16_ohm_m2": 29.0, "lowest_plasma_frequency_eV": 1.62, "highest_plasma_frequency_eV": 1.89, "resistivity_times_mean_free_path_along_best_axis_1e-16_ohm_m2": 25.0, "resistivity_times_mean_free_path_along_worst_axis_1e-16_ohm_m2": 32.1}, "ground_state": {"method": "r²SCAN", "program": "dft", "energy_above_hull_meV_per_atom": 52, "magnetic_order": "antiferromagnetic"}, "notes_on_the_results": {"notes": ["The plasma frequency is 1.89 eV at 7° from the normal to the ab plane and 1.62 across that direction, with a root mean square of 1.71. On their own k-mesh, these sums have 0.55 states per eV and atom at the Fermi level.", "The resistivity times λ is 25.0 × 10⁻¹⁶ Ω m² normal to the ab plane, 31.0 along b and 32.1 along a, with a harmonic mean of 29.0.", "The remaining notes are on the crystal's structure and ground state.", "Against the structure on which the magnetic orders were first compared, the lowest one's relaxation strains the crystal by up to 3.3% and shifts atoms by up to 0.05 Å."]}, "run_times": {"this_property": ["r²SCAN single point with band energies, 10 runs (24 atoms, 288 k-points, spin-polarised): from 2.3 min (bands at 270 k-points) to 8.1 min (bands at 452 k-points) on 16 vCPUs, summing to 52 min.", "BoltzTraP2, band interpolation and Boltzmann transport, 4 runs (24 atoms): from 3 s (18 bands, 69 irreducible k-points) to 10 s (20 bands, 1,357 irreducible k-points) on 4 vCPUs (AMD EPYC), summing to 22 s.", "Together these used 14 vCPU-hours."]}}